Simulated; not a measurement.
{"reaction": "[Fe(H₂O)₆]²⁺ + C₆H₅N₃ ⇌ [Fe(C₆H₅N₃)(H₂O)₅]²⁺ + H₂O", "what": "Binding of C₆H₅N₃, to give Fe(II) with 1 × benzotriazole, at a net charge of +2", "ligand": {"name": "benzotriazole", "as_a_neutral_molecule": "C₆H₅N₃", "SMILES_without_its_movable_protons,_and_with_its_donors_numbered": "c12ccccc1[n-:1][n:2][n:3]2"}, "about": "An equilibrium in water at 25 °C and infinite dilution, of the sort that decides what wet etches, cleans and polishes dissolve and keep in solution. A complex here has one central atom, and is given in its lowest form found, with whatever number of bound waters that has. Ions and ligands are crossed to fill series, so many of these species would really precipitate, polymerise or react further, or form too slowly to be seen, and none of that is considered.", "series": ["Binding of C₆H₅N₃, to give M(II) with 1 × benzotriazole, at a net charge of +2", "Binding of L, with a charge of 0, to give Fe(II) with 1 × L, at a net charge of +2", "Binding of C₆H₅N₃, to give Fe(II) with n × benzotriazole, at a net charge of +2"], "method": {"solvent": "There are two models of the water, both inside a continuum. The fuller one gives each solute 12 explicit outer waters, beyond any that are bound to its centre. The other has no outer waters. The continuum has no hydrogen bonds, and hydrates small or highly charged ions too weakly, so without outer waters a reaction that neutralises charge is often too favourable by many powers of ten.", "structures": "The learned potential OrbMol-v2, with a cheap continuum and corrections from DFT, searched the number of bound waters, the donors, the protons' places, the shape and the conformation. The lowest forms were then relaxed in B3LYP-D4 by PySCF, in C-PCM water with SMD's radii, with def2-SVP on H to F, def2-TZVP on heavier atoms (less the main groups' f functions), and diffuse functions on N, chalcogens and halogens. They were ranked by their free energy in ωB97M-V, the main method, less 8 kJ/mol for each bound water, which is our estimate of its gain from outer waters. The lowest was given outer waters, as were any close second and any likely form with one or two more bound waters, which may last only among outer ones. The lowest of those was then taken, by that method and the potential's vibrations, or by DFT's own where those were in doubt. It's used in every method. The model with no outer waters uses the form from which that cluster was begun, which needn't be its own lowest. Except under its clusters, a species is described below as it is with no outer waters.", "outer_waters": "The learned potential searched about 250 arrangements of the outer waters on that form, and B3LYP-D4 relaxed the whole of the likeliest cluster in which the solute keeps its protons and ligands. Its vibrations are from one-sided differences of DFT's forces, less the potential's estimate of their anharmonic error. A solute X has the chemical potential of X(H₂O)₁₂, less that of (H₂O)₁₂ at a twelfth of the liquid's concentration. One minimum so stands for the liquid's many arrangements. Bound waters may come off as it relaxes, which leaves more than 12 outer ones, and those further ones are subtracted at water's own chemical potential. The solute's conformation isn't searched again among the waters, so it may keep an inner hydrogen bond that they would really open. A free ligand, or an ion with only water's ligands, usually has the mean of two or three independent searches. Any CCSD(T) value with outer waters is ωB97M-V's, plus what CCSD(T) changes in the reaction without them, in which each proton is for this counted as H₃O⁺ less H₂O. There is none if a species has another form among the waters.", "free_energies": "All methods share the terms for nuclear motion: a rigid rotor with B3LYP-D4's unscaled harmonic vibrations, from differences of its forces, with Grimme's free-rotor entropy for modes under about 100 cm⁻¹. Small imaginary wavenumbers, which waters' nearly free turns often give, count as real. The terms include the spin's multiplicity and the symmetry number, which for a complex and its clusters is that of its donors on the nearest ideal polyhedron, halved if it's chiral and its ligand isn't. A linear complex has the whole molecule's, if that is larger. Other forms, conformers and orbital degeneracy aren't counted. Solutes are at 1 mol/L, and water is the pure liquid.", "energies": "Final energies are single points by PySCF, in the def2-TZVPD basis with density fitting, in SMD's continuum of water at 25 °C, with SMD18's radii for Br and I and at least 2 Å for each metal. Elements past Kr have def2's scalar-relativistic core potentials, and there is no other relativity, no spin–orbit coupling and no counterpoise correction. The second continuum is C-PCM, with 1.2 times the van der Waals radii (1.32 Å for H, and at least 2.4 Å for metals) and no surface tensions. The values in a vacuum are on the same structures. There most ions with two or more negative charges don't bind their last electrons, which only the basis holds in. Open shells are unrestricted. Several fillings of the centre's open shell were tried where its levels lie close.", "water": "With outer waters, a water molecule's chemical potential is the step from (H₂O)₁₂ to (H₂O)₁₃, by the means of about 16 searches of each. Without them, it's that of one molecule in the continuum, at 55.34 mol/L.", "properties": "Charges, spins and Wiberg's bond orders are of ωB97M-V's orbitals in SMD, in intrinsic atomic orbitals that are built on the free atoms' Hartree–Fock orbitals. The frontier levels are that calculation's too, where the lowest empty one is often a diffuse state, and the dipole is about the centre of mass.", "tests": "Of 464 species that were searched again with twice the starts, 13 came out over 14 kJ/mol lower with outer waters, which is 2.5 powers of ten in a constant, and 13 as much higher. The largest fall was 25 kJ/mol. Of 925 searches of outer waters on ions that had several, 1 ended over 25 kJ/mol above their middle one, or the lower of two. Such a stray is left out, but wouldn't be noticed in a complex with a ligand, which nearly always has only one. In 189 reactions with no outer waters, ωB97M-V/def2-QZVPPD was 2.9 kJ/mol from the main method on average (4.2% of their free energies' mean size). In 189 reactions with no outer waters, ωB97M-V by Psi4 was 0.9 kJ/mol from the main method on average (1.3% of their free energies' mean size).", "runs": "The runs below include those on rival forms, whose warnings needn't apply to the forms that are used."}, "results": [{"model": "with 12 outer waters", "equation": "[Fe(H₂O)₆]²⁺ + C₆H₅N₃ ⇌ [Fe(C₆H₅N₃)(H₂O)₅]²⁺ + H₂O", "known_error": "Against 553 binding constants that were measured, or follow from measured constants, ωB97M-V's values with 12 outer waters were 2.5 powers of ten off on average (50% of their mean size), with a mean error of +1.8. The other methods' average misses were: PBE0-D3(BJ) 3.3, r²SCAN-D4 2.9, CCSD(T) 2.5 (on 131). Between like-charged cases that differ only in the ion or the ligand, the 2741 changes were off by 67% of their measured mean size, and 92% of the 1754 of a power of ten or more had the right sign. Within one oxidation state, the 2708 changes were off by 67% of their measured mean size, and 92% of the 1736 of a power of ten or more had the right sign. The check of ωB97M-V, whose marks were 2 powers of ten, 50% and 85%, was missed. For the 270 with a ligand that we class, like this one, as binding by one donor, the mean error was +0.3, with a standard deviation of 1.9. For the 78 with this case's charges, the mean error was +2.4, with a standard deviation of 1.8. For the 8 with this ion, the mean error was +4.6, with a standard deviation of 3.8. Too few have this ligand to give an error for those.", "scatter": "Independent searches of one solute's outer waters scatter by about 6 kJ/mol, which here is a standard deviation of about 1.3 in the value.", "log₁₀ K of binding": {"ωB97M-V": 0.7, "PBE0-D3(BJ)": 0.7, "r²SCAN-D4": 0.8}, "agreement": "The 3 methods agree in sign, and span 0.1. They share the structures and the model of the water, whose errors aren't in that spread."}, {"model": "with no outer waters", "equation": "[Fe(H₂O)₆]²⁺ + C₆H₅N₃ ⇌ [Fe(C₆H₅N₃)(H₂O)₅]²⁺ + H₂O", "known_error": "Against 553 binding constants that were measured, or follow from measured constants, ωB97M-V's values with no outer waters were 9.3 powers of ten off on average (185% of their mean size), with a mean error of +9.3. The other methods' average misses were: PBE0-D3(BJ) 10.0, r²SCAN-D4 10.1, LC-ωPBE-D3(BJ) 10.4, CCSD(T) 9.1 (on 188). Between like-charged cases that differ only in the ion or the ligand, the 2741 changes were off by 121% of their measured mean size, and 93% of the 1754 of a power of ten or more had the right sign. Within one oxidation state, the 2708 changes were off by 120% of their measured mean size, and 93% of the 1736 of a power of ten or more had the right sign. The check of ωB97M-V, whose marks were 2 powers of ten, 50% and 85%, was missed. For the 270 with a ligand that we class, like this one, as binding by one donor, the mean error was +6.9, with a standard deviation of 5.1. For the 78 with this case's charges, the mean error was +4.3, with a standard deviation of 3.5. For the 8 with this ion, the mean error was +8.9, with a standard deviation of 8.7. Too few have this ligand to give an error for those.", "log₁₀ K of binding": {"ωB97M-V": -0.1, "PBE0-D3(BJ)": 0.6, "r²SCAN-D4": 0.3, "LC-ωPBE-D3(BJ)": 1.0}, "agreement": "The 4 methods differ in sign, and span 1.1. They share the structures and the model of the water, whose errors aren't in that spread.", "in_another_continuum": {"ωB97M-V in C-PCM": -0.2}}], "free_energy's_parts_kJ_per_mol": {"ωB97M-V energy in a vacuum": -159.8, "ωB97M-V SMD solvation": 134.8, "B3LYP-D4 nuclear motion, with spin and symmetry": 25.7, "total with no outer waters": 0.6, "ωB97M-V change to the model with outer waters": -4.7, "total with 12 outer waters": -4.1}, "species": [{"species": "[Fe(H₂O)₆]²⁺", "spin": "quintet", "spins_tried": ["quintet"], "ωB97M-V_⟨S²⟩": 6.005, "coordination_number": 6, "shape": "octahedral", "bonds_to_the_centre": [{"donor": "H₂O", "B3LYP-D4_lengths_Å": [2.141, 2.148, 2.154, 2.154, 2.155, 2.157], "ωB97M-V_bond_orders": [0.17, 0.17, 0.16, 0.16, 0.16, 0.16]}], "ωB97M-V_charges_e": {"Fe": 1.45, "H₂O, on average": 0.09}, "ωB97M-V_spin_on_the_centre": 3.8, "most_positive_proton": {"on": "O", "ωB97M-V_charge_e": 0.437, "B3LYP-D4_bond_length_Å": 0.971}, "ωB97M-V_levels_eV": {"highest filled": -8.986, "lowest empty": 0.289}, "ωB97M-V_dipole_D": 6.34, "ωB97M-V_SMD_solvation_energy_kJ_per_mol": -913.9, "B3LYP-D4_zero_point_energy_kJ_per_mol": 380.4, "symmetry_number": 24, "searched": {"relaxations by the learned potential": 264, "constitutions ranked by DFT": 10, "forms that DFT began to relax": 6}, "other_forms": [{"form": "[Fe(H₂O)₅]²⁺", "spin": "quintet", "shape": "trigonal bipyramidal", "donors": {"H₂O": 5}, "free_energy_above_it_with_no_outer_waters_kJ_per_mol": {"ωB97M-V": 20.1, "PBE0-D3(BJ)": 16.0, "r²SCAN-D4": 21.0, "LC-ωPBE-D3(BJ)": 14.2}}], "its_clusters_with_outer_waters": [{"hydrogen_bonds_given_to_the_outer_waters": 12, "hydrogen_bonds_taken_from_them": 2, "ωB97M-V_charge_on_them_e": 0.67, "B3LYP-D4_bonds_to_the_centre_Å": {"H₂O": [2.131, 2.146, 2.166, 2.175, 2.197, 2.209]}, "ωB97M-V_chemical_potential_less_that_with_no_outer_waters_kJ_per_mol": -25.3}, {"hydrogen_bonds_given_to_the_outer_waters": 11, "hydrogen_bonds_taken_from_them": 3, "ωB97M-V_charge_on_them_e": 0.6, "B3LYP-D4_bonds_to_the_centre_Å": {"H₂O": [2.154, 2.155, 2.157, 2.172, 2.178, 2.193]}, "ωB97M-V_chemical_potential_less_that_with_no_outer_waters_kJ_per_mol": -16.6}, {"hydrogen_bonds_given_to_the_outer_waters": 12, "hydrogen_bonds_taken_from_them": 3, "ωB97M-V_charge_on_them_e": 0.61, "B3LYP-D4_bonds_to_the_centre_Å": {"H₂O": [2.089, 2.152, 2.157, 2.18, 2.237, 2.241]}, "ωB97M-V_chemical_potential_less_that_with_no_outer_waters_kJ_per_mol": -15.1}]}, {"species": "C₆H₅N₃", "spin": "singlet", "the_ligands'_movable_protons_are_on": {"ring N (like atom 1)": 1}, "most_positive_proton": {"on": "N", "ωB97M-V_charge_e": 0.377, "B3LYP-D4_bond_length_Å": 1.019}, "ωB97M-V_most_negative_donor's_charge_e": -0.27, "ωB97M-V_levels_eV": {"highest filled": -8.981, "lowest empty": 0.652}, "ωB97M-V_dipole_D": 5.94, "ωB97M-V_SMD_solvation_energy_kJ_per_mol": -43.2, "B3LYP-D4_zero_point_energy_kJ_per_mol": 279.1, "symmetry_number": 1, "searched": {"relaxations by the learned potential": 176, "constitutions ranked by DFT": 2, "forms that DFT began to relax": 2}, "its_clusters_with_outer_waters": [{"hydrogen_bonds_given_to_the_outer_waters": 1, "hydrogen_bonds_taken_from_them": 2, "ωB97M-V_charge_on_them_e": -0.08, "ωB97M-V_chemical_potential_less_that_with_no_outer_waters_kJ_per_mol": 19.0}, {"hydrogen_bonds_given_to_the_outer_waters": 1, "hydrogen_bonds_taken_from_them": 2, "ωB97M-V_charge_on_them_e": -0.08, "ωB97M-V_chemical_potential_less_that_with_no_outer_waters_kJ_per_mol": 19.6}, {"hydrogen_bonds_given_to_the_outer_waters": 1, "hydrogen_bonds_taken_from_them": 2, "ωB97M-V_charge_on_them_e": -0.07, "ωB97M-V_chemical_potential_less_that_with_no_outer_waters_kJ_per_mol": 11.4}]}, {"species": "[Fe(C₆H₅N₃)(H₂O)₅]²⁺", "spin": "quintet", "spins_tried": ["quintet"], "ωB97M-V_⟨S²⟩": 6.006, "coordination_number": 6, "shape": "octahedral", "opposite_each_other": ["H₂O and H₂O", "H₂O and H₂O", "H₂O and ring N (like atom 1) of C₆H₅N₃"], "bonds_to_the_centre": [{"donor": "ring N (like atom 1) of C₆H₅N₃", "B3LYP-D4_lengths_Å": [2.147], "ωB97M-V_bond_orders": [0.2]}, {"donor": "H₂O", "B3LYP-D4_lengths_Å": [2.156, 2.157, 2.159, 2.171, 2.175], "ωB97M-V_bond_orders": [0.16, 0.15, 0.16, 0.15, 0.15]}], "ωB97M-V_charges_e": {"Fe": 1.43, "C₆H₅N₃": 0.12, "H₂O, on average": 0.09}, "ωB97M-V_spin_on_the_centre": 3.79, "the_ligands'_movable_protons_are_on": {"ring N (like atom 1)": 1}, "most_positive_proton": {"on": "O", "ωB97M-V_charge_e": 0.436, "B3LYP-D4_bond_length_Å": 0.971}, "ωB97M-V_levels_eV": {"highest filled": -8.936, "lowest empty": 0.171}, "ωB97M-V_dipole_D": 10.18, "ωB97M-V_SMD_solvation_energy_kJ_per_mol": -791.6, "B3LYP-D4_zero_point_energy_kJ_per_mol": 604.8, "symmetry_number": 4, "searched": {"relaxations by the learned potential": 660, "constitutions ranked by DFT": 52, "forms that DFT began to relax": 11}, "other_forms": [{"form": "[Fe(C₆H₅N₃)(H₂O)₅]²⁺", "spin": "quintet", "shape": "octahedral", "donors": {"ring N (like atom 2) of C₆H₅N₃": 1, "H₂O": 5}, "the_ligands'_movable_protons_are_on": {"ring N (like atom 1)": 1}, "free_energy_above_it_with_no_outer_waters_kJ_per_mol": {"ωB97M-V": 8.4, "PBE0-D3(BJ)": 6.2, "r²SCAN-D4": 1.9, "LC-ωPBE-D3(BJ)": 9.2}}, {"form": "[Fe(C₆H₅N₃)(H₂O)₄]²⁺", "spin": "quintet", "shape": "trigonal bipyramidal", "donors": {"ring N (like atom 1) of C₆H₅N₃": 1, "H₂O": 4}, "the_ligands'_movable_protons_are_on": {"ring N (like atom 1)": 1}, "free_energy_above_it_with_no_outer_waters_kJ_per_mol": {"ωB97M-V": 17.4, "PBE0-D3(BJ)": 12.7, "r²SCAN-D4": 17.5, "LC-ωPBE-D3(BJ)": 11.0}}], "B3LYP-D4_harmonic_wavenumbers_cm⁻¹": "33 42 61 74 87 93 101 107 120 123 128 130 139 145 168 182 186 223 230 248 272 289 300 316 320 335 347 351 384 439 439 460 503 521 546 551 559 579 586 647 648 711 776 799 800 890 915 993 1018 1034 1050 1134 1148 1174 1265 1302 1320 1347 1426 1432 1485 1541 1575 1578 1581 1583 1593 1646 1680 3194 3204 3222 3228 3574 3747 3748 3750 3754 3755 3822 3824 3826 3830 3832", "B3LYP-D4_atoms_Å": "Fe 0.000 0.000 0.000; C -2.157 3.519 -1.409; C -3.051 4.168 -2.277; C -3.647 3.366 -3.239; C -3.371 1.975 -3.341; C -2.489 1.338 -2.482; C -1.878 2.140 -1.499; N -0.969 1.847 -0.507; N -0.687 2.932 0.155; N -1.384 3.935 -0.362; H -3.258 5.235 -2.195; H -4.352 3.815 -3.943; H -3.871 1.397 -4.121; H -2.274 0.273 -2.560; O -1.715 -1.240 -0.421; O 1.846 1.097 0.345; O -0.633 0.214 2.053; O 0.984 -1.836 0.611; O 0.690 -0.274 -2.024; H 1.737 2.012 0.649; H -1.292 4.870 0.035; H -2.594 -0.830 -0.413; H -1.802 -2.064 0.085; H 2.506 0.699 0.935; H -0.427 1.061 2.482; H -0.313 -0.472 2.662; H 0.899 -2.603 0.023; H 1.928 -1.782 0.833; H 1.220 0.456 -2.383; H -0.012 -0.429 -2.677", "forms_compared_with_outer_waters": {"about": "Each is from its own search, and as DFT left it. Their free energies are by ωB97M-V and the learned potential's vibrations, and are unsure by about 10 kJ/mol. ", "forms": [{"form": "[Fe(C₆H₅N₃)(H₂O)₅]²⁺", "spin": "quintet", "shape": "octahedral", "donors": {"ring N (like atom 1) of C₆H₅N₃": 1, "H₂O": 5}, "the_ligands'_movable_protons_are_on": {"ring N (like atom 1)": 1}, "free_energy_kJ_per_mol": 0}, {"form": "[Fe(C₆H₅N₃)(H₂O)₅]²⁺", "spin": "quintet", "shape": "octahedral", "donors": {"ring N (like atom 2) of C₆H₅N₃": 1, "H₂O": 5}, "the_ligands'_movable_protons_are_on": {"ring N (like atom 1)": 1}, "free_energy_kJ_per_mol": 20}]}, "its_clusters_with_outer_waters": [{"hydrogen_bonds_given_to_the_outer_waters": 11, "hydrogen_bonds_taken_from_them": 5, "ωB97M-V_charge_on_them_e": 0.48, "B3LYP-D4_bonds_to_the_centre_Å": {"ring N (like atom 1) of C₆H₅N₃": [2.196], "H₂O": [2.102, 2.185, 2.187, 2.196, 2.212]}, "ωB97M-V_chemical_potential_less_that_with_no_outer_waters_kJ_per_mol": -16.0}], "the_first_cluster's_B3LYP-D4_atoms_Å": "Fe 0.000 0.000 0.000; C -2.891 3.164 -1.000; C -3.936 3.675 -1.789; C -4.300 2.908 -2.885; C -3.651 1.680 -3.194; C -2.620 1.179 -2.416; C -2.243 1.945 -1.296; N -1.287 1.749 -0.328; N -1.323 2.754 0.502; N -2.265 3.606 0.127; H -4.428 4.619 -1.549; H -5.107 3.254 -3.535; H -3.978 1.121 -4.073; H -2.118 0.245 -2.656; O -1.685 -1.344 -0.360; O 1.728 1.292 0.489; O -0.632 0.029 2.094; O 1.319 -1.694 0.461; O 0.517 -0.015 -2.037; H 1.525 1.824 1.291; H -2.431 4.475 0.684; H -2.451 -0.939 0.117; H -1.549 -2.215 0.096; H 2.528 0.750 0.689; H -0.234 0.796 2.561; H -0.355 -0.786 2.576; H 1.223 -2.512 -0.088; H 2.270 -1.430 0.453; H 1.278 0.554 -2.290; H 0.563 -0.872 -2.528; O 0.284 -2.449 -3.225; H 0.589 -2.654 -4.122; H -0.709 -2.477 -3.248; O -2.723 5.918 1.577; H -2.957 5.766 2.507; H -1.958 6.515 1.612; O 4.771 0.174 -1.859; H 4.710 -0.528 -2.526; H 4.030 0.791 -2.067; O -2.375 -2.455 -2.801; H -2.922 -1.855 -3.330; H -2.236 -1.989 -1.942; O 3.762 -0.527 0.554; H 4.449 -0.693 1.216; H 4.227 -0.342 -0.305; O 0.784 -3.918 -0.997; H 1.446 -4.616 -1.111; H 0.652 -3.509 -1.889; O -3.428 -0.281 1.453; H -2.580 -0.068 1.891; H -3.645 -1.194 1.750; O 0.487 2.496 2.611; H 0.620 3.176 3.288; H -0.200 2.834 1.989; O 0.241 -2.448 2.825; H 0.785 -2.746 3.569; H 0.859 -2.260 2.078; O 2.557 1.799 -2.098; H 2.503 2.672 -2.514; H 2.292 1.919 -1.158; O -1.287 -3.747 0.877; H -0.610 -4.009 0.215; H -0.772 -3.460 1.662; O -3.877 -2.997 1.855; H -3.052 -3.366 1.480; H -3.935 -3.371 2.747"}], "run_times": ["a search by a learned potential (OrbMol-v2, with a cheap continuum), with single points by B3LYP-D4 in C-PCM water in PySCF, 3 runs (3 to 22 atoms): 18 to 228 s each on 8 vCPUs (AMD EPYC).", "relaxation of the likeliest forms by B3LYP-D4 in C-PCM water, in PySCF, 2 runs (19 to 22 atoms): 346 to 1,075 s each on 8 vCPUs (AMD EPYC).", "a search by a learned potential (OrbMol-v2, with a cheap continuum), with single points and forces by B3LYP-D4 in C-PCM water in PySCF (22 atoms): 222 s on 8 vCPUs (AMD EPYC).", "relaxation of the likeliest forms by B3LYP-D4 in C-PCM water, in PySCF, 2 runs (3 to 14 atoms): 17 to 103 s each on 4 vCPUs (AMD EPYC).", "vibrations by B3LYP-D4 in C-PCM water, in PySCF, 2 runs (3 to 14 atoms): 5 to 401 s each on 4 vCPUs (AMD EPYC).", "def2-TZVPD single points in PySCF, in four functionals in SMD water, and in ωB97M-V also in C-PCM and a vacuum, 7 runs (3 to 19 atoms): 11 to 610 s each on 4 vCPUs (AMD EPYC).", "vibrations by B3LYP-D4 in C-PCM water, in PySCF, 4 runs (16 to 27 atoms): 232 to 1,894 s each on 16 vCPUs (AMD EPYC).", "a search of outer waters by a learned potential (OrbMol-v2, with a cheap continuum), 8 runs (50 to 66 atoms): 600 to 1,780 s each on 32 vCPUs (AMD EPYC, Intel Xeon).", "relaxation with outer waters by B3LYP-D4 in C-PCM water, in PySCF, 6 runs (50 to 55 atoms): 621 to 2,263 s each on 16 vCPUs (AMD EPYC, Intel Xeon).", "vibrations with outer waters by B3LYP-D4 in C-PCM water, in PySCF, 21 runs (50 to 66 atoms): 1,050 to 5,455 s each on 32 vCPUs (AMD EPYC, Intel Xeon).", "def2-TZVPD single points in PySCF, in three functionals in SMD water, 6 runs (50 to 55 atoms): 852 to 1,349 s each on 16 vCPUs (AMD EPYC, Intel Xeon).", "a search by a learned potential (OrbMol-v2, with a cheap continuum), with single points by B3LYP-D4 in C-PCM water in PySCF (33 atoms): 597 s on 16 vCPUs (Intel Xeon).", "relaxation of the likeliest forms by B3LYP-D4 in C-PCM water, in PySCF, 2 runs (33 atoms): 1,221 to 5,285 s each on 16 vCPUs (AMD EPYC).", "a search by a learned potential (OrbMol-v2, with a cheap continuum), with single points and forces by B3LYP-D4 in C-PCM water in PySCF, 2 runs (33 atoms): 1,176 to 1,488 s each on 16 vCPUs (AMD EPYC, Intel Xeon).", "def2-TZVPD single points in PySCF, in four functionals in SMD water, and in ωB97M-V also in C-PCM and a vacuum, 6 runs (27 to 33 atoms): 821 to 1,570 s each on 8 vCPUs (AMD EPYC).", "vibrations by B3LYP-D4 in C-PCM water, in PySCF, 2 runs (30 atoms): 876 to 961 s each on 32 vCPUs (AMD EPYC).", "relaxation with outer waters by B3LYP-D4 in C-PCM water, in PySCF, 2 runs (66 atoms): 1,976 to 3,317 s each on 32 vCPUs (AMD EPYC, Intel Xeon).", "def2-TZVPD single points in PySCF, in three functionals in SMD water, 2 runs (66 atoms): 1,639 to 1,832 s each on 32 vCPUs (AMD EPYC)."]}